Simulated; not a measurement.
{"material": "amorphous Be₂Nb₂O₇ on Si", "family": "amorphous insulators on silicon, germanium and other cubic channels", "design": {"channel": "Si", "host": "Nb", "guest": "Be", "share": 0.5, "nitrogen": 0}, "what": "one periodic stack of amorphous Be₂Nb₂O₇ and Si(001), with two interfaces", "formula": "Be22Nb22O93Si88", "method": "A stack is periodic, with two abrupt interfaces on Si(001), and has no native oxide, interlayer, hydrogen or fixed charge. The insulator has just enough extra anions to take the electrons of the faces' cut bonds. The insulator was melted and quenched between the faces by the learned potential PET-MAD, with every mass set to 25 u, under restraints that keep the channel whole, its back bonds free of anions, the anions apart and the film unpolarised. Then r²SCAN relaxed it for up to about eight steps at one k-point, with the channel's inner planes held, and lined up the two sides by the potentials at their atoms. The insulator's edges are medians over 6 cells of the glass alone, which PET-MAD quenched and r²SCAN relaxed. They are from PBE0 with 1/ε∞ of exact exchange, in one snapshot of PET-MAD's zero-point and 300 K vibrations. The channel's edges are HSE06's at r²SCAN's lattice, with the valence edge raised as spin–orbit coupling raises r²SCAN's. The code is our DFT code, but for the channel's lattice and spin–orbit shift and the glass's ε∞, which are VASP's.", "check_against_measurements": {"summary": "This method failed its check, against internal photoemission from one group on 12 channels and photoemission from seven groups on silicon. Between channels, a change in the insulator's conduction edge over the channel's valence edge was 0.68 eV off (root mean square), where 0.5 was allowed and predicting no change gives 0.70. A change of insulator was 0.69 eV off for electrons, against 0.64, and 0.87 for holes, against 0.92. Without silica, both were about twice as far off as predicting no change. Against internal photoemission, the conduction edges of insulators other than silica lay 0.5 eV too low on silicon, on average, and 0.5 eV too high on germanium. Barriers for holes were 0.7 eV too high on average, and Al₂O₃'s and HfO₂'s on silicon 0.9 to 2.3 eV too high. Nine of the alloy channels weren't compared, SiGe among them. The channel's gap, which the barrier for electrons subtracts, is unchecked, as are the density, the permittivity and the bonds.", "properties": {}}, "caveats": ["The potential feels no long-range field, and it sets where the ions near the interface end up, and so the interface's dipole. Melting eight pairs again in r²SCAN moved their mean barriers by up to 0.7 eV, and the standard errors leave that out.", "A stack has a gap if r²SCAN gives it over 0.3 eV at its one k-point. The others are averaged in, and the mean is unsound if they are the majority.", "By our own rule, a cell is partly crystallised if its cations' strongest Bragg peak is over half a perfect crystal's. Glassy ones have 0.15 to 0.4 of it, and some lie between.", "The hybrid's gaps of these glasses can miss those of real films by about 2 eV either way. Silica's is 9.9 eV against a measured 8.9 (Afanas'ev and Stesmans, 2000)."], "this_stack": {"electron_barrier_ev": null, "hole_barrier_ev": null, "r2scan_gap_at_one_k_point_ev": 0.2}, "mean_of_all_stacks": {"electron_barrier_ev": null, "hole_barrier_ev": null, "percent_with_a_gap": 30.0}, "partly_crystallised": false, "strongest_bragg_peak_of_the_cations": 0.172, "mean_atom_of_the_channel_faces": {"bonds_to_insulator_anions": 2.0, "bonds_to_insulator_cations": 0.062, "bonds_along_the_face": 0.0, "share_with_under_four_bonds": 0.0}, "largest_force_left_ev_angstrom": 0.068, "quench_ps": 15.0, "structure_from_learned_potential": {"lattice_angstrom": [[10.88, 0.0, 0.0], [0.0, 10.88, 0.0], [0.0, 0.0, 30.708]], "sites_fractional": [["Si", 0.0234, 0.0226, 0.4418], ["Si", 0.2279, 0.2309, 0.4486], ["Si", 0.9614, 0.4819, 0.445], ["Si", 0.2643, 0.7724, 0.4399], ["Si", 0.4781, 0.971, 0.4463], ["Si", 0.7634, 0.2654, 0.4407], ["Si", 0.5238, 0.5282, 0.4354], ["Si", 0.7345, 0.7226, 0.4455], ["Si", 0.1244, 0.3802, 0.4048], ["Si", 0.3759, 0.1261, 0.4032], ["Si", 0.1283, 0.8832, 0.3961], ["Si", 0.3757, 0.634, 0.3958], ["Si", 0.6283, 0.3772, 0.3956], ["Si", 0.8769, 0.1257, 0.3983], ["Si", 0.6278, 0.8725, 0.402], ["Si", 0.8718, 0.625, 0.3974], ["Si", 0.0027, 0.2548, 0.3558], ["Si", 0.2553, 0.0061, 0.3539], ["Si", 0.0012, 0.7521, 0.355], ["Si", 0.2487, 0.4999, 0.3562], ["Si", 0.4981, 0.2488, 0.3557], ["Si", 0.7501, 0.9989, 0.3559], ["Si", 0.5046, 0.7552, 0.3535], ["Si", 0.7517, 0.5012, 0.3522], ["Si", 0.125, 0.125, 0.31], ["Si", 0.375, 0.375, 0.31], ["Si", 0.125, 0.625, 0.31], ["Si", 0.375, 0.875, 0.31], ["Si", 0.625, 0.125, 0.31], ["Si", 0.875, 0.375, 0.31], ["Si", 0.625, 0.625, 0.31], ["Si", 0.875, 0.875, 0.31], ["Si", 0.0, 0.0, 0.2657], ["Si", 0.25, 0.25, 0.2657], ["Si", 0.0, 0.5, 0.2657], ["Si", 0.25, 0.75, 0.2657], ["Si", 0.5, 0.0, 0.2657], ["Si", 0.75, 0.25, 0.2657], ["Si", 0.5, 0.5, 0.2657], ["Si", 0.75, 0.75, 0.2657], ["Si", 0.125, 0.375, 0.2214], ["Si", 0.375, 0.125, 0.2214], ["Si", 0.125, 0.875, 0.2214], ["Si", 0.375, 0.625, 0.2214], ["Si", 0.625, 0.375, 0.2214], ["Si", 0.875, 0.125, 0.2214], ["Si", 0.625, 0.875, 0.2214], ["Si", 0.875, 0.625, 0.2214], ["Si", 0.0, 0.25, 0.1771], ["Si", 0.25, 0.0, 0.1771], ["Si", 0.0, 0.75, 0.1771], ["Si", 0.25, 0.5, 0.1771], ["Si", 0.5, 0.25, 0.1771], ["Si", 0.75, 0.0, 0.1771], ["Si", 0.5, 0.75, 0.1771], ["Si", 0.75, 0.5, 0.1771], ["Si", 0.125, 0.125, 0.1329], ["Si", 0.375, 0.375, 0.1329], ["Si", 0.125, 0.625, 0.1329], ["Si", 0.375, 0.875, 0.1329], ["Si", 0.625, 0.125, 0.1329], ["Si", 0.875, 0.375, 0.1329], ["Si", 0.625, 0.625, 0.1329], ["Si", 0.875, 0.875, 0.1329], ["Si", 0.0007, 0.0009, 0.0881], ["Si", 0.2486, 0.2488, 0.0858], ["Si", 0.0027, 0.4937, 0.0872], ["Si", 0.2508, 0.7489, 0.0896], ["Si", 0.4989, 0.9987, 0.0889], ["Si", 0.7496, 0.251, 0.0894], ["Si", 0.4995, 0.5, 0.0877], ["Si", 0.7487, 0.7481, 0.0879], ["Si", 0.1225, 0.3671, 0.0381], ["Si", 0.3756, 0.1202, 0.043], ["Si", 0.1264, 0.8732, 0.0457], ["Si", 0.3695, 0.6217, 0.0443], ["Si", 0.6197, 0.368, 0.0444], ["Si", 0.8729, 0.1256, 0.0451], ["Si", 0.6161, 0.8673, 0.0443], ["Si", 0.873, 0.6196, 0.0449], ["Si", 0.9694, 0.2586, 0.9941], ["Si", 0.269, 0.9739, 0.0002], ["Si", 0.0198, 0.7279, 0.0041], ["Si", 0.2295, 0.5202, 0.9973], ["Si", 0.5205, 0.222, 0.9984], ["Si", 0.7257, 0.0154, 0.0059], ["Si", 0.4701, 0.7633, 0.9983], ["Si", 0.7619, 0.4756, 0.0027], ["Nb", 0.0491, 0.126, 0.6492], ["O", 0.2005, 0.0373, 0.9588], ["Be", 0.5082, 0.3159, 0.908], ["O", 0.7223, 0.1078, 0.7278], ["Nb", 0.2987, 0.3558, 0.6794], ["O", 0.7357, 0.2154, 0.564], ["O", 0.5001, 0.5828, 0.7028], ["O", 0.4439, 0.4589, 0.4728], ["O", 0.7692, 0.9648, 0.5331], ["Nb", 0.7489, 0.787, 0.7368], ["O", 0.6018, 0.7973, 0.7081], ["O", 0.0495, 0.9626, 0.6282], ["O", 0.8192, 0.3361, 0.8989], ["O", 0.574, 0.018, 0.5916], ["O", 0.4818, 0.6831, 0.5978], ["O", 0.9322, 0.6903, 0.6206], ["O", 0.3648, 0.7795, 0.6795], ["O", 0.2028, 0.2122, 0.6633], ["O", 0.1485, 0.5977, 0.7832], ["O", 0.9618, 0.9547, 0.4816], ["O", 0.2589, 0.7657, 0.5576], ["Be", 0.873, 0.2041, 0.8982], ["Nb", 0.4703, 0.1938, 0.8115], ["Be", 0.156, 0.7527, 0.5241], ["O", 0.931, 0.6258, 0.8434], ["Be", 0.6927, 0.0447, 0.7732], ["O", 0.1289, 0.7348, 0.8923], ["Nb", 0.3272, 0.7716, 0.6116], ["O", 0.493, 0.4649, 0.9029], ["O", 0.2863, 0.4831, 0.9521], ["O", 0.4778, 0.273, 0.9529], ["O", 0.5447, 0.7043, 0.8616], ["O", 0.7849, 0.3844, 0.8121], ["O", 0.3568, 0.0749, 0.8186], ["O", 0.9132, 0.8753, 0.8778], ["O", 0.6139, 0.9451, 0.8707], ["O", 0.0726, 0.8755, 0.7905], ["O", 0.1277, 0.3654, 0.8073], ["O", 0.993, 0.1837, 0.864], ["O", 0.0097, 0.5108, 0.5769], ["O", 0.2915, 0.8312, 0.8358], ["O", 0.7205, 0.512, 0.9529], ["O", 0.7135, 0.5305, 0.8627], ["O", 0.2668, 0.4031, 0.7324], ["O", 0.277, 0.5007, 0.8641], ["Nb", 0.0068, 0.8102, 0.6577], ["Be", 0.54, 0.6798, 0.8065], ["O", 0.0165, 0.7607, 0.5407], ["O", 0.9542, 0.4487, 0.6664], ["Be", 0.3649, 0.7563, 0.7981], ["O", 0.9878, 0.194, 0.9455], ["O", 0.738, 0.6288, 0.5627], ["Be", 0.6478, 0.1025, 0.8628], ["O", 0.1267, 0.8429, 0.7038], ["Nb", 0.6335, 0.4926, 0.6895], ["Nb", 0.0798, 0.7297, 0.7548], ["Nb", 0.0558, 0.5482, 0.6347], ["O", 0.8079, 0.7594, 0.49], ["Be", 0.2787, 0.8509, 0.7125], ["O", 0.2399, 0.227, 0.8941], ["O", 0.6744, 0.6537, 0.7834], ["Nb", 0.2814, 0.4857, 0.8066], ["O", 0.3696, 0.8709, 0.4568], ["Be", 0.7975, 0.2173, 0.608], ["O", 0.1243, 0.1256, 0.4589], ["O", 0.4043, 0.6097, 0.7968], ["O", 0.6817, 0.3544, 0.7264], ["O", 0.5115, 0.2212, 0.5368], ["Be", 0.1911, 0.8439, 0.8709], ["Be", 0.8616, 0.1409, 0.7286], ["Nb", 0.9674, 0.7002, 0.9026], ["Nb", 0.6028, 0.2005, 0.6933], ["O", 0.8687, 0.3668, 0.4538], ["O", 0.6379, 0.1173, 0.8101], ["Be", 0.4827, 0.7267, 0.6979], ["O", 0.4814, 0.1634, 0.7463], ["O", 0.4864, 0.0716, 0.673], ["Nb", 0.7692, 0.9166, 0.9031], ["Be", 0.8506, 0.4408, 0.9318], ["O", 0.16, 0.985, 0.868], ["Be", 0.3465, 0.4838, 0.9086], ["O", 0.9004, 0.7075, 0.7667], ["O", 0.7741, 0.0989, 0.8888], ["O", 0.4766, 0.3338, 0.6758], ["O", 0.9556, 0.5465, 0.4937], ["O", 0.1259, 0.6277, 0.9919], ["O", 0.524, 0.693, 0.9554], ["Be", 0.4731, 0.0086, 0.6263], ["Nb", 0.6398, 0.0667, 0.54], ["O", 0.865, 0.8433, 0.6918], ["Nb", 0.2314, 0.954, 0.7938], ["O", 0.1604, 0.7114, 0.6328], ["O", 0.6271, 0.1181, 0.9893], ["Be", 0.4137, 0.0631, 0.7186], ["O", 0.964, 0.1034, 0.6982], ["O", 0.6978, 0.221, 0.4853], ["O", 0.6383, 0.4757, 0.6274], ["O", 0.9409, 0.2064, 0.615], ["O", 0.9478, 0.5446, 0.924], ["O", 0.7855, 0.9545, 0.9627], ["Nb", 0.8191, 0.5675, 0.805], ["Be", 0.6751, 0.2979, 0.5283], ["Nb", 0.5867, 0.5523, 0.577], ["O", 0.6167, 0.4299, 0.5322], ["O", 0.1859, 0.714, 0.4784], ["O", 0.1317, 0.1104, 0.7859], ["O", 0.3697, 0.8699, 0.9834], ["O", 0.2181, 0.4701, 0.6438], ["O", 0.7436, 0.7384, 0.9106], ["Be", 0.9091, 0.5369, 0.7066], ["O", 0.3987, 0.3485, 0.8053], ["Be", 0.5436, 0.8453, 0.8445], ["O", 0.8981, 0.2327, 0.764], ["Nb", 0.4246, 0.3582, 0.5224], ["O", 0.7646, 0.5955, 0.6976], ["Be", 0.7575, 0.3944, 0.8606], ["Nb", 0.6092, 0.6093, 0.9076], ["Nb", 0.1337, 0.1171, 0.9075], ["O", 0.538, 0.0072, 0.4929], ["O", 0.7092, 0.2154, 0.6486], ["O", 0.0187, 0.6417, 0.6988], ["O", 0.2806, 0.2829, 0.4956], ["Nb", 0.033, 0.2306, 0.8063], ["O", 0.3572, 0.9363, 0.6138], ["O", 0.5436, 0.2222, 0.87], ["O", 0.7479, 0.9167, 0.7737], ["Nb", 0.9132, 0.6321, 0.5445], ["O", 0.269, 0.789, 0.7601], ["O", 0.9656, 0.7821, 0.9594], ["O", 0.8868, 0.4776, 0.7532], ["Be", 0.8115, 0.3547, 0.7629], ["O", 0.4118, 0.4611, 0.5696], ["O", 0.4974, 0.82, 0.7979], ["O", 0.6251, 0.6223, 0.458], ["O", 0.3046, 0.9896, 0.7334], ["Be", 0.8568, 0.8915, 0.5031], ["O", 0.8702, 0.374, 0.9836]]}, "structure_after_r2scan": {"lattice_angstrom": [[10.88, 0.0, 0.0], [0.0, 10.88, 0.0], [0.0, 0.0, 30.708]], "sites_fractional": [["Si", 0.0233, 0.023, 0.4417], ["Si", 0.227, 0.2296, 0.4484], ["Si", 0.9625, 0.4774, 0.4414], ["Si", 0.2662, 0.7727, 0.4399], ["Si", 0.4779, 0.9711, 0.4454], ["Si", 0.7636, 0.2659, 0.4408], ["Si", 0.5262, 0.5293, 0.4346], ["Si", 0.7356, 0.7217, 0.4436], ["Si", 0.1263, 0.3779, 0.4039], ["Si", 0.3758, 0.1261, 0.4036], ["Si", 0.1282, 0.8826, 0.397], ["Si", 0.3759, 0.6335, 0.3961], ["Si", 0.6281, 0.3761, 0.396], ["Si", 0.8767, 0.1261, 0.3989], ["Si", 0.629, 0.8742, 0.402], ["Si", 0.8726, 0.6241, 0.3961], ["Si", 0.0021, 0.2538, 0.3554], ["Si", 0.2546, 0.0053, 0.3541], ["Si", 0.0024, 0.7529, 0.3546], ["Si", 0.2496, 0.4999, 0.3557], ["Si", 0.4976, 0.2485, 0.3555], ["Si", 0.751, 0.9998, 0.3555], ["Si", 0.5049, 0.7549, 0.3536], ["Si", 0.7505, 0.4998, 0.3518], ["Si", 0.125, 0.125, 0.31], ["Si", 0.375, 0.375, 0.31], ["Si", 0.125, 0.625, 0.31], ["Si", 0.375, 0.875, 0.31], ["Si", 0.625, 0.125, 0.31], ["Si", 0.875, 0.375, 0.31], ["Si", 0.625, 0.625, 0.31], ["Si", 0.875, 0.875, 0.31], ["Si", 0.0, 0.0, 0.2657], ["Si", 0.25, 0.25, 0.2657], ["Si", 0.0, 0.5, 0.2657], ["Si", 0.25, 0.75, 0.2657], ["Si", 0.5, 0.0, 0.2657], ["Si", 0.75, 0.25, 0.2657], ["Si", 0.5, 0.5, 0.2657], ["Si", 0.75, 0.75, 0.2657], ["Si", 0.125, 0.375, 0.2214], ["Si", 0.375, 0.125, 0.2214], ["Si", 0.125, 0.875, 0.2214], ["Si", 0.375, 0.625, 0.2214], ["Si", 0.625, 0.375, 0.2214], ["Si", 0.875, 0.125, 0.2214], ["Si", 0.625, 0.875, 0.2214], ["Si", 0.875, 0.625, 0.2214], ["Si", 0.0, 0.25, 0.1771], ["Si", 0.25, 0.0, 0.1771], ["Si", 0.0, 0.75, 0.1771], ["Si", 0.25, 0.5, 0.1771], ["Si", 0.5, 0.25, 0.1771], ["Si", 0.75, 0.0, 0.1771], ["Si", 0.5, 0.75, 0.1771], ["Si", 0.75, 0.5, 0.1771], ["Si", 0.125, 0.125, 0.1329], ["Si", 0.375, 0.375, 0.1329], ["Si", 0.125, 0.625, 0.1329], ["Si", 0.375, 0.875, 0.1329], ["Si", 0.625, 0.125, 0.1329], ["Si", 0.875, 0.375, 0.1329], ["Si", 0.625, 0.625, 0.1329], ["Si", 0.875, 0.875, 0.1329], ["Si", 0.001, 0.001, 0.0883], ["Si", 0.2487, 0.2488, 0.086], ["Si", 0.0027, 0.493, 0.0874], ["Si", 0.2513, 0.7493, 0.0897], ["Si", 0.4983, 0.9993, 0.089], ["Si", 0.7499, 0.2512, 0.0894], ["Si", 0.4999, 0.5004, 0.088], ["Si", 0.7488, 0.7485, 0.0884], ["Si", 0.124, 0.3678, 0.0378], ["Si", 0.3753, 0.1212, 0.0427], ["Si", 0.127, 0.8745, 0.0457], ["Si", 0.3715, 0.6228, 0.0443], ["Si", 0.6196, 0.3688, 0.0443], ["Si", 0.8735, 0.1256, 0.0449], ["Si", 0.6171, 0.8683, 0.0448], ["Si", 0.8733, 0.6205, 0.0455], ["Si", 0.9694, 0.2602, 0.995], ["Si", 0.2703, 0.9738, 0.0005], ["Si", 0.0216, 0.727, 0.0056], ["Si", 0.231, 0.5225, 0.9981], ["Si", 0.5213, 0.2229, 0.9989], ["Si", 0.7242, 0.0175, 0.0067], ["Si", 0.4713, 0.7664, 0.9993], ["Si", 0.7636, 0.4767, 0.0036], ["Nb", 0.0501, 0.1341, 0.6481], ["O", 0.2019, 0.0359, 0.958], ["Be", 0.5111, 0.3204, 0.9092], ["O", 0.7247, 0.1143, 0.7279], ["Nb", 0.2993, 0.3651, 0.6784], ["O", 0.733, 0.2161, 0.5639], ["O", 0.5056, 0.589, 0.7025], ["O", 0.4469, 0.4627, 0.4733], ["O", 0.7665, 0.9624, 0.5327], ["Nb", 0.7514, 0.7954, 0.7385], ["O", 0.6053, 0.8047, 0.709], ["O", 0.0528, 0.9694, 0.6288], ["O", 0.8217, 0.3411, 0.899], ["O", 0.5718, 0.0232, 0.5911], ["O", 0.4822, 0.685, 0.5995], ["O", 0.933, 0.7001, 0.625], ["O", 0.3667, 0.7837, 0.6812], ["O", 0.2018, 0.2224, 0.6628], ["O", 0.1512, 0.6024, 0.7846], ["O", 0.9614, 0.955, 0.4818], ["O", 0.2589, 0.768, 0.5592], ["Be", 0.877, 0.2094, 0.8994], ["Nb", 0.4733, 0.1989, 0.8124], ["Be", 0.1589, 0.7536, 0.5246], ["O", 0.9318, 0.6321, 0.8439], ["Be", 0.6943, 0.0537, 0.7734], ["O", 0.1272, 0.7418, 0.8931], ["Nb", 0.3291, 0.7743, 0.6127], ["O", 0.4974, 0.4687, 0.9038], ["O", 0.2891, 0.4872, 0.9526], ["O", 0.4775, 0.2744, 0.9533], ["O", 0.5479, 0.7098, 0.8627], ["O", 0.7899, 0.388, 0.8123], ["O", 0.3601, 0.0791, 0.8196], ["O", 0.9183, 0.8856, 0.8803], ["O", 0.6162, 0.951, 0.8707], ["O", 0.0735, 0.8821, 0.7908], ["O", 0.1311, 0.3699, 0.8079], ["O", 0.9936, 0.1879, 0.8635], ["O", 0.0012, 0.5208, 0.5765], ["O", 0.2928, 0.8348, 0.8373], ["O", 0.7229, 0.5159, 0.9533], ["O", 0.7137, 0.5337, 0.8621], ["O", 0.2691, 0.4108, 0.7317], ["O", 0.2821, 0.5044, 0.865], ["Nb", 0.0098, 0.8188, 0.6595], ["Be", 0.543, 0.6851, 0.8079], ["O", 0.018, 0.7595, 0.5409], ["O", 0.9533, 0.4597, 0.6664], ["Be", 0.367, 0.7602, 0.7997], ["O", 0.9874, 0.1974, 0.9454], ["O", 0.7403, 0.6311, 0.562], ["Be", 0.6497, 0.1073, 0.8638], ["O", 0.1309, 0.8483, 0.7056], ["Nb", 0.6388, 0.4988, 0.6893], ["Nb", 0.0824, 0.7341, 0.7561], ["Nb", 0.0524, 0.5571, 0.6332], ["O", 0.8116, 0.7566, 0.4891], ["Be", 0.2817, 0.8552, 0.7143], ["O", 0.24, 0.2286, 0.8946], ["O", 0.6763, 0.6606, 0.7843], ["Nb", 0.2844, 0.4901, 0.8076], ["O", 0.3712, 0.8707, 0.4573], ["Be", 0.7956, 0.22, 0.6073], ["O", 0.1238, 0.1253, 0.4601], ["O", 0.4075, 0.6142, 0.7978], ["O", 0.6856, 0.3606, 0.7262], ["O", 0.5136, 0.2272, 0.5347], ["Be", 0.1917, 0.8492, 0.8722], ["Be", 0.8635, 0.1473, 0.728], ["Nb", 0.966, 0.7049, 0.9046], ["Nb", 0.6025, 0.2062, 0.6933], ["O", 0.868, 0.3676, 0.455], ["O", 0.641, 0.1245, 0.811], ["Be", 0.487, 0.7328, 0.6983], ["O", 0.4864, 0.1654, 0.7473], ["O", 0.4866, 0.0762, 0.6734], ["Nb", 0.7716, 0.9243, 0.9037], ["Be", 0.8531, 0.4438, 0.9325], ["O", 0.1616, 0.9904, 0.8666], ["Be", 0.3521, 0.4885, 0.91], ["O", 0.9005, 0.7144, 0.7678], ["O", 0.776, 0.1049, 0.8899], ["O", 0.4788, 0.3394, 0.6768], ["O", 0.9682, 0.5492, 0.4896], ["O", 0.1272, 0.6293, 0.991], ["O", 0.529, 0.6989, 0.9557], ["Be", 0.4743, 0.0129, 0.6266], ["Nb", 0.6391, 0.0678, 0.5388], ["O", 0.8701, 0.8534, 0.6948], ["Nb", 0.2324, 0.9591, 0.7956], ["O", 0.1604, 0.7176, 0.6342], ["O", 0.6271, 0.119, 0.9884], ["Be", 0.4161, 0.0677, 0.7195], ["O", 0.9667, 0.1113, 0.6975], ["O", 0.6987, 0.2195, 0.4855], ["O", 0.6424, 0.4798, 0.6272], ["O", 0.9389, 0.2124, 0.6146], ["O", 0.9499, 0.5472, 0.9242], ["O", 0.7843, 0.9541, 0.9634], ["Nb", 0.821, 0.5729, 0.8059], ["Be", 0.6657, 0.296, 0.5284], ["Nb", 0.5889, 0.5553, 0.5764], ["O", 0.6183, 0.4327, 0.5332], ["O", 0.1916, 0.7144, 0.4796], ["O", 0.1337, 0.1162, 0.7865], ["O", 0.371, 0.871, 0.9827], ["O", 0.2175, 0.4791, 0.6435], ["O", 0.7516, 0.7406, 0.9094], ["Be", 0.9128, 0.5458, 0.7077], ["O", 0.4022, 0.3534, 0.8049], ["Be", 0.5449, 0.85, 0.8457], ["O", 0.9014, 0.2384, 0.7634], ["Nb", 0.421, 0.3628, 0.5217], ["O", 0.7672, 0.6039, 0.6982], ["Be", 0.7596, 0.3987, 0.8606], ["Nb", 0.6143, 0.615, 0.909], ["Nb", 0.1342, 0.1188, 0.9083], ["O", 0.5376, 0.0082, 0.4924], ["O", 0.7087, 0.2181, 0.6484], ["O", 0.0225, 0.649, 0.701], ["O", 0.2783, 0.2859, 0.4955], ["Nb", 0.0345, 0.2362, 0.8065], ["O", 0.3587, 0.9388, 0.6148], ["O", 0.5456, 0.2266, 0.8709], ["O", 0.7492, 0.9256, 0.7752], ["Nb", 0.9108, 0.6352, 0.5373], ["O", 0.2711, 0.793, 0.7619], ["O", 0.9638, 0.7828, 0.9611], ["O", 0.8902, 0.484, 0.7537], ["Be", 0.8163, 0.3609, 0.763], ["O", 0.4125, 0.4647, 0.5698], ["O", 0.4988, 0.8243, 0.7991], ["O", 0.6268, 0.6229, 0.4579], ["O", 0.3083, 0.9935, 0.7354], ["Be", 0.8546, 0.8931, 0.502], ["O", 0.8715, 0.3764, 0.9836]]}, "definitions": "The barrier for holes is the channel's valence edge less the insulator's, and that for electrons is the insulator's conduction edge less the channel's. By our own rule, the glass's valence edge passes over one filled level for every 20 anions, which in oxides usually puts it 0.2 to 0.7 eV under the highest, and with nitrogen can put it further. Its conduction edge passes over up to as many empty levels that are spread over fewer than ten atoms.", "notes_on_the_results": {"why_null": "Most of this design's stacks have no gap, so charge can cross their interfaces and pin the line-up. The mean barriers are left null, as are those of each stack with no gap."}, "run_times": ["r²SCAN and HSE06 on the channel's crystal in our DFT code (8 atoms): 26 s on 16 vCPUs (Intel Xeon).", "melt, quench and vibrations of the glass with PET-MAD, 6 runs (110 atoms): 2,568 to 3,094 s each on 4 vCPUs (AMD EPYC).", "r²SCAN relaxation of the glass in our DFT code, 6 runs (110 atoms): 156 to 408 s each on 16 vCPUs (AMD EPYC, Intel Xeon).", "levels of the glass in our DFT code, once with HSE06 and twice with dielectric-dependent PBE0, 6 runs (110 atoms): 236 to 438 s each on 16 vCPUs (AMD EPYC, Intel Xeon).", "melt and quench of the insulator on the channel with PET-MAD, 10 runs (225 atoms): 705 to 1,757 s each on 16 vCPUs (AMD EPYC, Intel Xeon).", "r²SCAN relaxation of the stack in our DFT code, 10 runs (225 atoms): 147 to 414 s each on 16 vCPUs (AMD EPYC, Intel Xeon)."]}